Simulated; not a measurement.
{"formula": "Pd8Si2Sb", "space_group": "C2/m", "property": "Bader charges", "method": {"name": "r²SCAN, with Bader's analysis of the density", "program": "our DFT code", "known_error": "In our tests on over 100 crystals, our DFT code's and VASP's mean charges of an element differed by 0.01 e in the median, and by about 0.3 e at most, in perchlorates, where our DFT code's match a calculation with all the electrons."}, "notes": ["Sites are numbered by element in the order of the structure's list, and are given only where an element's atoms differ by 0.05 e or more.", "A Bader charge is not an oxidation state: in a salt it's usually smaller, and in an alloy it also counts how the atoms share the space.", "Our own script averages the atoms' charges, and gives any maximum of the density on a bond between two like atoms of a non-metal or metalloid to those atoms.", "Electrons between the atoms, as in an electride, count as an atom's unless the density has a maximum there.", "The values leave out spin–orbit coupling."], "values": {"mean_charges_e": {"Pd": -0.3, "Si": 0.93, "Sb": 0.55}, "charges_of_unlike_sites_e": {"Pd1": -0.27, "Pd2": -0.34, "Pd3": -0.26, "Pd4": -0.33}, "mean_basin_volumes_Å3": {"Pd": 16.2, "Si": 9.9, "Sb": 18.4}}, "structure": {"cell": {"a": 14.84, "b": 3.911, "c": 6.175, "beta": 110.16}, "sites": [["Pd", "4i", 0.0952, 0, 0.4736], ["Pd", "4i", 0.1769, 0, 0.9571], ["Pd", "4i", 0.2992, 0, 0.685], ["Pd", "4i", 0.4632, 0, 0.2486], ["Si", "4i", 0.312, 0, 0.3093], ["Sb", "2a", 0, 0, 0]], "relaxed_in": "r²SCAN", "starting_structure": "a calculated one from the Alexandria database"}, "ground_state": {"method": "r²SCAN", "program": "our DFT code", "energy_above_hull_meV_per_atom": 8, "magnetic_order": "none"}, "run_times": {"this_property": ["Our DFT code, r²SCAN single point with Bader charges (11 atoms, 560 k-points): 23 s on 16 vCPUs (AMD EPYC)."]}}